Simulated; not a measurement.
{"formula": "As2SeS2", "space_group": "P2_1/c", "property": "point defect", "of": {"defect": "interstitial H"}, "method": {"name": "r²SCAN+rVV10 supercell at one k-point, searched from several starting structures in PBEsol, corrected for its size, and set against HSE06's band edges", "program": "VASP 6.6.1, with our DFT code for the band edges and the permittivity, and pydefect 0.10.1 for the correction", "known_error": "Hydrogen's levels were 0.07 eV from measured ones on average in eight semiconductors; formation energies were 0.5 eV off for Schottky and Frenkel pairs, nearly all in halides, and a like calculation of neutral oxygen vacancies was 0.8 eV off."}, "notes": ["Charges from +1 to −1 were calculated, in a supercell of 60 atoms whose images lie 9.5 Å apart. There, at one mean-value k-point, away from Γ, VASP relaxed 13 defect structures with PBEsol, and then, with r²SCAN+rVV10, the best at each charge that the defect held. A relaxation stops, often at its first step in the second functional, once it is predicted to gain under 4 meV more in the first or 8 meV in the second, and that gain is counted. One that runs out of steps may have up to 50 meV left. The size correction (after Kumagai and Oba) uses a static permittivity of 7.8 to 15.4 by axis.", "H₂ is taken as no richer than at 1000 K and 1 bar, and all else is at 0 K. Steam and hydrogen's other gaseous compounds are counted only as solids at 0 K, so in a crystal that hydrogen reduces easily the true formation energy is higher.", "Only its likeliest places were calculated, so a lower one may have been missed. Only the nearest neighbours are listed, so longer bonds may be left out.", "The remaining notes are on the crystal's structure and ground state.", "The gap in r²SCAN+rVV10 is typically 20 to 30% too narrow, by our tests."], "caution": "The crystal's structure or ground state is in some doubt; see the notes after the results.", "structure": {"cell": {"a": 4.483, "b": 9.459, "c": 11.922, "beta": 107.48}, "sites": [["As", "4e", 0.053, 0.1288, 0.2786], ["As", "4e", 0.288, 0.673, 0.9832], ["Se", "4e", 0.1803, 0.0825, 0.6633], ["S", "4e", 0.0603, 0.7044, 0.5987], ["S", "4e", 0.3688, 0.6313, 0.3831]], "relaxed_in": "r²SCAN+rVV10", "starting_structure": "a calculated one from the Materials Project"}, "values": {"host_band_gap_eV": 1.79, "stable_charges": [1, -1], "transition_levels": [{"charges": "+1/-1", "above_valence_band_eV": 1.34, "below_conduction_band_eV": 0.45}], "formation_energy_with_fermi_level_at_valence_band_top_eV": {"+1": 0.08, "-1": 2.77}, "formation_energy_with_fermi_level_in_mid_gap_eV": 0.98, "growth_for_these_energies": {"favours_the_defect": "most", "chemical_potentials_from_elements_at_0_K_eV": {"H": -0.71}, "in_equilibrium_with": ["H₂ gas at 1000 K and 1 bar"]}}, "ground_state": {"method": "r²SCAN+rVV10", "program": "our DFT code", "energy_above_hull_meV_per_atom": 20, "magnetic_order": "none"}, "notes_on_the_results": {"notes": ["Aligned by the mean electrostatic potential, HSE06's valence-band top lies 0.31 eV below r²SCAN+rVV10's, and its conduction-band bottom 0.25 eV above r²SCAN+rVV10's, whose gap is 1.23 eV with the supercell's settings. Unless it is said below, a deep level stays put while those edges move, so its depth changes by that edge's shift.", "The level (+1/−1) takes more than one electron at once (negative U), and there the charge 0 lies 0.39 eV higher by a hydrogen-like estimate.", "At a charge of +1, it has 1 S at 1.39 Å. At a charge of −1, it has 1 As at 1.55 Å.", "The remaining notes are on the crystal's structure and ground state.", "The crystal's relaxation moved far from the starting structure.", "The crystal lies 20 meV per atom above another structure of this formula, one from our own calculations in space group P2_1/c too but with its atoms arranged differently."]}, "run_times": {"this_property": ["Our DFT code, r²SCAN single point (20 atoms, 20 k-points): 13 s on 4 vCPUs (AMD EPYC).", "Our DFT code, r²SCAN single point (20 atoms, 84 k-points): 14 s on 16 vCPUs (AMD EPYC).", "Our DFT code, r²SCAN single point with band energies, 2 runs (20 atoms, 20 k-points): 9 s (bands at 19 k-points) and 15 s (bands at 63 k-points) on 16 vCPUs (AMD EPYC).", "Our DFT code, HSE06 single point with band energies (20 atoms, 45 k-points, bands at 2 k-points): 3.9 min on 32 vCPUs (AMD EPYC).", "Our DFT code, r²SCAN single point with band energies (20 atoms, 48 k-points, bands at 4 k-points): 9 s on 16 vCPUs (AMD EPYC).", "Our DFT code, r²SCAN DFPT Γ-point phonons, permittivity and Born charges with their ground state (20 atoms, 48 k-points, further k-points of its own for the field's response): 2.5 min on 16 vCPUs (AMD EPYC).", "pydefect, finite-size charge corrections, 13 runs: 2 to 3 s each on 4 vCPUs (AMD EPYC), summing to 38 s.", "Its runs, timed or not, include those on the perfect crystal, and any on an element, but not those behind its hull of competing phases."]}}